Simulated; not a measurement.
{"formula": "Ba7Pt(BO3)6", "space_group": "R-3", "property": "band gap", "method": {"name": "HSE06, without phonons or spin–orbit coupling, but for the values that name the coupling", "program": "dft", "known_error": "We have no test on such crystals, and in our tests on nine compounds of Pd, Pt or Ir without moments, none an oxide, fluoride or chloride, HSE06 missed the measured gap by 0.3 eV on average, either way."}, "notes": ["If this gap lies between the filled and the empty d levels of Pt, excitations within that shell can absorb light far below it.", "HSE06's band edges were sought on its k-mesh, at points where the ground state's bands lie at or near their edges, and where its own levels pointed to a narrower gap. So a place that symmetry doesn't fix is usually taken from those bands, and is only rough.", "The change that spin–orbit coupling makes to the gap is from HSE06 made self-consistent with it.", "Coordinates of k are in the reciprocal axes of the conventional cell."], "values": {"band_gap_eV": 4.3, "gap_type": "indirect, but nearly direct", "valence_top_at": "near k = (0.33, 0.33, 0)", "conduction_bottom_at": "Γ", "least_direct_gap_eV": 4.31, "least_direct_gap_at": "near k = (0.33, 0.33, 0)", "band_gap_with_spin_orbit_eV": 4.24, "least_direct_gap_with_spin_orbit_eV": 4.26}, "structure": {"cell": {"a": 13.09, "c": 9.503}, "sites": [["Ba", "3a", 0, 0, 0], ["Ba", "18f", 0.0347, 0.4668, 0.2995], ["Pt", "3b", 0, 0, 0.5], ["B", "18f", 0.0561, 0.1879, 0.2555], ["O", "18f", 0.0092, 0.2536, 0.2048], ["O", "18f", 0.0261, 0.1481, 0.3964], ["O", "18f", 0.0346, 0.8668, 0.1809]], "relaxed_in": "r²SCAN", "starting_structure": "a guess, made by putting other elements into another crystal's structure, and relaxing or resizing it with learned potentials"}, "ground_state": {"method": "r²SCAN", "program": "dft", "energy_above_hull_meV_per_atom": 0, "band_gap_eV": 3.03, "band_gap_with_spin_orbit_eV": 2.91, "magnetic_order": "none"}, "run_times": {"this_property": ["HSE06 single point with band energies, 2 runs (32 atoms): 35 s (2×2×2 k-mesh, bands at 2 k-points) and 47 s (3×3×3 k-mesh, bands at 3 k-points) on 16 vCPUs (AMD EPYC).", "HSE06+SOC single point with band energies (32 atoms, 2×2×2 k-mesh, bands at 2 k-points): 2.8 min on 32 vCPUs (AMD EPYC).", "Together these used 1.9 vCPU-hours."]}}